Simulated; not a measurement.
{"formula": "Ca2Ni5Zn12", "space_group": "R-3m", "property": "orbital make-up of the electronic states", "method": {"name": "r²SCAN, with Löwdin's projections of the states", "program": "our DFT code", "known_error": "In our tests on 61 crystals, our DFT code and VASP agreed within 0.05 eV on a centre and 1 point on a share nine times in ten, but another choice of orbitals often changes a share by 10 to 60% of itself, and typically moves a centre by 0.1 eV, or by 0.3 for an early metal's d and 0.7 for a metal's p."}, "notes": ["Our DFT code projects the states on free atoms' orbitals, made orthogonal by Löwdin's method, and our own script averages over energy, so counts and shares are approximate.", "A shell's centre is the mean energy of the middle 80% of its filled states, over all its element's atoms, and its marks are the means around their 10% and 90% points. Its count includes its share of the bonds, so a formally empty shell has one too.", "In our tests against measurement (in arXiv:1505.05245 and arXiv:2007.11150), r²SCAN put the d states of Zn and Cd 1.6 to 3.2 eV too high.", "Energies are from the Fermi level, and states are counted down to −12 eV, or −17 for Zn 3d. A shell may have gaps between its marks, so its centre is a mean and needn't be a level. Weight in a distant band can pull a mark far out, and the centre too.", "Densities of states are of both spins, and are converged to about 5%, except beside narrow peaks and in dips. Those at the Fermi level are averaged over about 0.1 eV, so beside a steep edge they take in its tail.", "The empty d shell of Ca is projected on for the shares, and not for the counts.", "The d shell of Ca is wide enough to take in part of the neighbours' states, so its weight at the Fermi level can be too high."], "caution": "Some of these results are doubtful; see the notes after them.", "values": {"filled_shells": {"Ni 3d": {"electrons_per_atom": 9.1, "centre_eV": -1.7, "lower_mark_eV": -3.0, "upper_mark_eV": -0.6}, "Zn 3d": {"electrons_per_atom": 10.0, "centre_eV": -7.55, "lower_mark_eV": -8.1, "upper_mark_eV": -7.0}}, "states_at_the_fermi_level_per_eV_per_atom": 0.47, "mean_states_per_eV_per_atom_in_ranges_from_the_fermi_level": {"−1.5 to 0 eV": 0.81, "−0.3 to 0 eV": 0.55, "0 to 0.3 eV": 0.43, "0 to 1.5 eV": 0.37}, "shares_at_the_fermi_level_percent": {"Ni 3d": 39, "Ca 3d": 12, "Zn 3d": 1, "the rest": 47}, "states_at_the_fermi_level_per_eV_per_atom_of_its_element": {"Ca 3d": 0.55, "Ni 3d": 0.71, "Zn 3d": 0.01}}, "structure": {"cell": {"a": 8.749, "c": 12.548}, "sites": [["Ca", "6c", 0, 0, 0.3364], ["Ni", "6c", 0, 0, 0.0987], ["Ni", "9d", 0.5, 0, 0.5], ["Zn", "18f", 0.2837, 0, 0], ["Zn", "18h", 0.1573, 0.8427, 0.1825]], "relaxed_in": "r²SCAN", "starting_structure": "a calculated one from the Alexandria database"}, "ground_state": {"method": "r²SCAN", "program": "our DFT code", "energy_above_hull_meV_per_atom": 33, "magnetic_order": "none"}, "notes_on_the_results": {"notes": ["Within 1.5 eV of the Fermi level the density of states, per eV and atom and averaged over about 0.1 eV, is highest (1.23) at −0.75 eV. It stays above half of that from −2.58 to −0.33 eV, which reaches beyond those 1.5 eV. Within 1.5 eV of the Fermi level it is lowest (0.27) at +0.70 eV.", "The rest of the states lies in shells that aren't named, such as most elements' outer s, or in no orbital, as between the atoms. At the Fermi level it is so large that the named shells are a poor description. Most metals' empty p shells aren't projected on, so their neighbours' counts and shares take in part of that weight."]}, "run_times": {"this_property": ["Our DFT code, r²SCAN single point with density of states, 2 runs (19 atoms, 6×6×6 k-mesh, 10×10×10 k-mesh for the density of states): 40 to 43 s each on 16 vCPUs (AMD EPYC).", "Of these, the runs added for the analysis of the shells (methods run: r²SCAN) used 11 vCPU-minutes.", "Of these, the runs added for the analysis of the Fermi level (methods run: r²SCAN) used 11 vCPU-minutes.", "A calculation may also rest on runs that weren't added for it."]}}